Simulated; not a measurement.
{"formula": "MgCdSe2", "space_group": "P3m1", "property": "point defect", "of": {"defect": "Mg on Cd's site"}, "method": {"name": "r²SCAN+rVV10 supercell at one k-point, searched from several starting structures in PBEsol, corrected for its size, and set against HSE06's band edges", "program": "VASP 6.6.1, with our DFT code for the band edges and the permittivity, and pydefect 0.10.1 for the correction"}, "notes": ["Charges from +2 to −2 were calculated, in a supercell of 48 atoms whose images lie 11.0 Å apart. There, at one mean-value k-point, away from Γ, VASP relaxed 17 defect structures with PBEsol, and then, with r²SCAN+rVV10, the best at each charge that the defect held. A relaxation stops, often at its first step in the second functional, once it is predicted to gain under 4 meV more in the first or 8 meV in the second, and that gain is counted. One that runs out of steps may have up to 50 meV left. The size correction (after Kumagai and Oba) uses a static permittivity of 7.8 to 8.2 by axis.", "An electron that might trap itself beside it wasn't sought. Only the nearest neighbours are listed, so longer bonds may be left out.", "The remaining notes are on the crystal's structure and ground state.", "The gap in r²SCAN+rVV10 is typically 20 to 30% too narrow, by our tests."], "structure": {"cell": {"a": 4.262, "c": 6.922}, "sites": [["Mg", "1a", 0, 0, 0], ["Cd", "1b", "1/3", "2/3", 0.4932], ["Se", "1a", 0, 0, 0.6285], ["Se", "1b", "1/3", "2/3", 0.1111]], "relaxed_in": "r²SCAN+rVV10", "starting_structure": "a calculated one from the Open Quantum Materials Database"}, "values": {"host_band_gap_eV": 2.36, "stable_charges": [0], "transition_levels": [], "formation_energy_with_fermi_level_at_valence_band_top_eV": {"+2": 0.88, "0": -0.01}, "formation_energy_with_fermi_level_in_mid_gap_eV": -0.01, "growth_for_these_energies": {"favours_the_defect": "most", "chemical_potentials_from_elements_at_0_K_eV": {"Mg": -1.49, "Cd": 0.0}, "in_equilibrium_with": ["the phases into which the crystal would decompose, in its place", "solid CdSe from the Materials Project", "solid MgSe from the Materials Project"]}}, "ground_state": {"method": "r²SCAN+rVV10", "program": "our DFT code", "energy_above_hull_meV_per_atom": 13, "magnetic_order": "none"}, "notes_on_the_results": {"notes": ["Aligned by the mean electrostatic potential, HSE06's valence-band top lies 0.30 eV below r²SCAN+rVV10's, and its conduction-band bottom 0.18 eV above r²SCAN+rVV10's, whose gap is 1.88 eV with the supercell's settings. Unless it is said below, a deep level stays put while those edges move, so its depth changes by that edge's shift.", "The defect is neutral at every Fermi level, with no level in the gap. No positive state was found to be stable in the gap (though the crossing (+2/0) lies only 0.44 eV inside the valence band).", "At a charge of 0, it has 4 Se at 2.56 Å, where Cd had 4 Se at 2.64 Å.", "These energies put the crystal 13 meV per atom above its competing phases of other formulas, which is within the functional's error, so it is taken as level with them, which narrows the chemical potentials' range or fixes them.", "When neutral it costs about nothing, so it mixes freely with the host."], "on_the_method": {"known_error": "This sort of defect wasn't checked systematically, but donors' levels deeper than 0.1 eV were 0.4 eV from measured ones on average, and anion vacancies' 0.6 eV; formation energies were 0.5 eV off for Schottky and Frenkel pairs, nearly all in halides, and a like calculation of neutral oxygen vacancies was 0.8 eV off."}}, "run_times": {"this_property": ["Our DFT code, r²SCAN single point, 2 runs (4 atoms): 7 s (108 k-points) and 9 s (450 k-points) on 4 vCPUs (AMD EPYC).", "Our DFT code, r²SCAN single point with band energies, 2 runs (4 atoms, 108 k-points): 6 s (bands at 3 k-points) and 8 s (bands at 69 k-points) on 4 vCPUs (AMD EPYC).", "Our DFT code, HSE06 single point (4 atoms, 108 k-points): 12 s on 16 vCPUs (Intel Xeon).", "Our DFT code, r²SCAN single point with band energies (4 atoms, 240 k-points, bands at 4 k-points): 10 s on 4 vCPUs (Intel Xeon).", "Our DFT code, r²SCAN DFPT Γ-point phonons, permittivity and Born charges with their ground state (4 atoms, 196 k-points, further k-points of its own for the field's response): 58 s on 4 vCPUs (Intel Xeon).", "pydefect, finite-size charge corrections, 14 runs: 2 to 3 s each on 4 vCPUs (AMD EPYC), summing to 29 s.", "Its runs, timed or not, include those on the perfect crystal, and any on an element, but not those behind its hull of competing phases."]}}